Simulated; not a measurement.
{"material": "amorphous Ta₀.₆Nb₀.₄O₂.₅ on Si₃Ge", "family": "amorphous insulators on silicon, germanium and other cubic channels", "design": {"channel": "Si3Ge", "host": "Ta", "guest": "Nb", "share": 0.4, "nitrogen": 0}, "what": "one periodic stack of amorphous Ta₀.₆Nb₀.₄O₂.₅ and Si₃Ge(001), with two interfaces", "formula": "Nb13Ta19Ge24O96Si64", "method": "A stack is periodic, with two abrupt interfaces on Si₃Ge(001), and has no native oxide, interlayer, hydrogen or fixed charge. The insulator has just enough extra anions to take the electrons of the faces' cut bonds. The channel is an unstrained, ordered cell of eight atoms, and not a random alloy. The insulator was melted and quenched between the faces by the learned potential PET-MAD, with every mass set to 25 u, under restraints that keep the channel whole, its back bonds free of anions, the anions apart and the film unpolarised. Then r²SCAN relaxed it for up to about eight steps at one k-point, with the channel's inner planes held, and lined up the two sides by the potentials at their atoms. The insulator's edges are medians over 6 cells of the glass alone, which PET-MAD quenched and r²SCAN relaxed. They are from PBE0 with 1/ε∞ of exact exchange, in one snapshot of PET-MAD's zero-point and 300 K vibrations. The channel's edges are HSE06's at r²SCAN's lattice, with the valence edge raised as spin–orbit coupling raises r²SCAN's. The code is our DFT code, but for the channel's lattice and spin–orbit shift and the glass's ε∞, which are VASP's.", "check_against_measurements": {"summary": "This method failed its check, against internal photoemission from one group on 12 channels and photoemission from seven groups on silicon. Between channels, a change in the insulator's conduction edge over the channel's valence edge was 0.68 eV off (root mean square), where 0.5 was allowed and predicting no change gives 0.70. A change of insulator was 0.69 eV off for electrons, against 0.64, and 0.87 for holes, against 0.92. Without silica, both were about twice as far off as predicting no change. Against internal photoemission, the conduction edges of insulators other than silica lay 0.5 eV too low on silicon, on average, and 0.5 eV too high on germanium. Barriers for holes were 0.7 eV too high on average, and Al₂O₃'s and HfO₂'s on silicon 0.9 to 2.3 eV too high. Nine of the alloy channels weren't compared, SiGe among them. The channel's gap, which the barrier for electrons subtracts, is unchecked, as are the density, the permittivity and the bonds.", "properties": {}}, "caveats": ["The potential feels no long-range field, and it sets where the ions near the interface end up, and so the interface's dipole. Melting eight pairs again in r²SCAN moved their mean barriers by up to 0.7 eV, and the standard errors leave that out.", "A stack has a gap if r²SCAN gives it over 0.3 eV at its one k-point. The others are averaged in, and the mean is unsound if they are the majority.", "By our own rule, a cell is partly crystallised if its cations' strongest Bragg peak is over half a perfect crystal's. Glassy ones have 0.15 to 0.4 of it, and some lie between.", "The hybrid's gaps of these glasses can miss those of real films by about 2 eV either way. Silica's is 9.9 eV against a measured 8.9 (Afanas'ev and Stesmans, 2000)."], "against_photoemission": "This very pair wasn't compared. In the check's Ta₂O₅ on Si, the barrier for holes is 0.53 eV above one group's measured value. This design may miss by another amount.", "this_stack": {"electron_barrier_ev": 0.498, "hole_barrier_ev": 4.018, "r2scan_gap_at_one_k_point_ev": 0.479}, "mean_of_all_stacks": {"electron_barrier_ev": 0.557, "hole_barrier_ev": 3.958, "percent_with_a_gap": 70.0}, "partly_crystallised": false, "strongest_bragg_peak_of_the_cations": 0.363, "mean_atom_of_the_channel_faces": {"bonds_to_insulator_anions": 2.125, "bonds_to_insulator_cations": 0.062, "bonds_along_the_face": 0.0, "share_with_under_four_bonds": 0.0}, "largest_force_left_ev_angstrom": 0.071, "quench_ps": 13.8, "structure_from_learned_potential": {"lattice_angstrom": [[10.99, 0.0, 0.0], [0.0, 10.99, 0.0], [0.0, 0.0, 34.172]], "sites_fractional": [["Si", 0.9612, 0.9857, 0.4066], ["Si", 0.2553, 0.2879, 0.4007], ["Si", 0.9732, 0.4879, 0.4027], ["Si", 0.2993, 0.7703, 0.4017], ["Si", 0.4847, 0.0002, 0.3988], ["Si", 0.7802, 0.2672, 0.3989], ["Si", 0.4945, 0.4179, 0.4257], ["Si", 0.7515, 0.79, 0.3993], ["Ge", 0.1208, 0.3943, 0.3603], ["Si", 0.3646, 0.1372, 0.3633], ["Ge", 0.1227, 0.8734, 0.3711], ["Si", 0.4019, 0.6277, 0.363], ["Ge", 0.6179, 0.3759, 0.3672], ["Si", 0.887, 0.1295, 0.36], ["Ge", 0.6241, 0.8961, 0.3568], ["Si", 0.867, 0.6358, 0.3656], ["Si", 0.0078, 0.2556, 0.3208], ["Ge", 0.245, 0.9999, 0.3241], ["Si", 0.0014, 0.7498, 0.3247], ["Ge", 0.261, 0.5142, 0.3222], ["Si", 0.499, 0.2507, 0.3231], ["Ge", 0.7597, 0.0123, 0.3188], ["Si", 0.5041, 0.7554, 0.3203], ["Ge", 0.7463, 0.5047, 0.324], ["Si", 0.1236, 0.1264, 0.2814], ["Si", 0.3764, 0.3736, 0.2814], ["Si", 0.1236, 0.6264, 0.2814], ["Si", 0.3764, 0.8736, 0.2814], ["Si", 0.6236, 0.1264, 0.2814], ["Si", 0.8764, 0.3736, 0.2814], ["Si", 0.6236, 0.6264, 0.2814], ["Si", 0.8764, 0.8736, 0.2814], ["Si", 0.9986, 0.0014, 0.2421], ["Si", 0.2514, 0.2486, 0.2421], ["Si", 0.9986, 0.5014, 0.2421], ["Si", 0.2514, 0.7486, 0.2421], ["Si", 0.4986, 0.0014, 0.2421], ["Si", 0.7514, 0.2486, 0.2421], ["Si", 0.4986, 0.5014, 0.2421], ["Si", 0.7514, 0.7486, 0.2421], ["Ge", 0.1236, 0.3736, 0.2019], ["Si", 0.3764, 0.1264, 0.2019], ["Ge", 0.1236, 0.8736, 0.2019], ["Si", 0.3764, 0.6264, 0.2019], ["Ge", 0.6236, 0.3736, 0.2019], ["Si", 0.8764, 0.1264, 0.2019], ["Ge", 0.6236, 0.8736, 0.2019], ["Si", 0.8764, 0.6264, 0.2019], ["Si", 0.9986, 0.2486, 0.1608], ["Ge", 0.2514, 0.0014, 0.1608], ["Si", 0.9986, 0.7486, 0.1608], ["Ge", 0.2514, 0.5014, 0.1608], ["Si", 0.4986, 0.2486, 0.1608], ["Ge", 0.7514, 0.0014, 0.1608], ["Si", 0.4986, 0.7486, 0.1608], ["Ge", 0.7514, 0.5014, 0.1608], ["Si", 0.1236, 0.1264, 0.1206], ["Si", 0.3764, 0.3736, 0.1206], ["Si", 0.1236, 0.6264, 0.1206], ["Si", 0.3764, 0.8736, 0.1206], ["Si", 0.6236, 0.1264, 0.1206], ["Si", 0.8764, 0.3736, 0.1206], ["Si", 0.6236, 0.6264, 0.1206], ["Si", 0.8764, 0.8736, 0.1206], ["Si", 0.0009, 0.9962, 0.0812], ["Si", 0.255, 0.2482, 0.0786], ["Si", 0.9953, 0.4999, 0.0829], ["Si", 0.2476, 0.753, 0.0811], ["Si", 0.4948, 0.0027, 0.0792], ["Si", 0.7512, 0.2505, 0.081], ["Si", 0.5036, 0.4929, 0.0834], ["Si", 0.7476, 0.7529, 0.0802], ["Ge", 0.1075, 0.3645, 0.0431], ["Si", 0.3835, 0.1291, 0.0343], ["Ge", 0.1126, 0.8647, 0.0379], ["Si", 0.3714, 0.6149, 0.0474], ["Ge", 0.6024, 0.3508, 0.0411], ["Si", 0.8792, 0.1227, 0.0426], ["Ge", 0.6076, 0.8661, 0.0384], ["Si", 0.8712, 0.6203, 0.0431], ["Si", 0.0118, 0.2243, 0.9992], ["Ge", 0.224, 0.0159, 0.9984], ["Si", 0.008, 0.7099, 0.9993], ["Ge", 0.2208, 0.5123, 0.0074], ["Si", 0.5127, 0.1884, 0.979], ["Ge", 0.7313, 0.0173, 0.0037], ["Si", 0.5037, 0.7012, 0.0032], ["Ge", 0.7211, 0.5052, 0.006], ["Ta", 0.9363, 0.5226, 0.4955], ["O", 0.9588, 0.711, 0.605], ["O", 0.7504, 0.8802, 0.8074], ["O", 0.7654, 0.192, 0.816], ["O", 0.3063, 0.0394, 0.5715], ["O", 0.0579, 0.6256, 0.8266], ["O", 0.7758, 0.4191, 0.7455], ["O", 0.1865, 0.4001, 0.845], ["O", 0.6172, 0.6195, 0.9882], ["O", 0.1274, 0.1936, 0.8104], ["O", 0.9373, 0.5292, 0.8967], ["O", 0.8544, 0.8856, 0.4172], ["Nb", 0.6668, 0.7504, 0.8373], ["O", 0.9751, 0.4091, 0.8061], ["O", 0.9976, 0.0569, 0.4476], ["Ta", 0.5005, 0.0055, 0.8964], ["O", 0.8983, 0.5826, 0.687], ["Nb", 0.8689, 0.3803, 0.9212], ["O", 0.336, 0.2658, 0.59], ["Ta", 0.1784, 0.9266, 0.9031], ["O", 0.5075, 0.5434, 0.4525], ["O", 0.3591, 0.5847, 0.7185], ["O", 0.2608, 0.379, 0.771], ["O", 0.508, 0.2597, 0.8026], ["O", 0.2293, 0.1876, 0.6693], ["Nb", 0.199, 0.3357, 0.6207], ["O", 0.7387, 0.1919, 0.4371], ["Nb", 0.7587, 0.0222, 0.8382], ["O", 0.9753, 0.1423, 0.532], ["O", 0.1323, 0.0652, 0.8741], ["O", 0.0238, 0.5324, 0.4451], ["O", 0.9763, 0.3303, 0.4879], ["Ta", 0.1436, 0.4938, 0.8019], ["Nb", 0.453, 0.1545, 0.5723], ["O", 0.091, 0.4119, 0.6671], ["O", 0.5299, 0.0611, 0.4392], ["Ta", 0.0276, 0.1096, 0.7766], ["O", 0.78, 0.8301, 0.5534], ["O", 0.3858, 0.7927, 0.7425], ["O", 0.0847, 0.5258, 0.7458], ["Ta", 0.3256, 0.7557, 0.692], ["O", 0.037, 0.8044, 0.8852], ["O", 0.4089, 0.8754, 0.413], ["O", 0.8498, 0.007, 0.8816], ["Ta", 0.8319, 0.3404, 0.7913], ["O", 0.0369, 0.9642, 0.936], ["O", 0.9316, 0.7566, 0.9618], ["Ta", 0.4151, 0.325, 0.7598], ["O", 0.0607, 0.9199, 0.5633], ["O", 0.3793, 0.5415, 0.9065], ["O", 0.1068, 0.1775, 0.6012], ["Ta", 0.4208, 0.7105, 0.9109], ["O", 0.8065, 0.7686, 0.8894], ["Nb", 0.6407, 0.2929, 0.6167], ["O", 0.569, 0.2994, 0.5685], ["O", 0.4759, 0.1088, 0.94], ["Ta", 0.6074, 0.1702, 0.4761], ["O", 0.3188, 0.713, 0.4471], ["O", 0.1313, 0.4225, 0.5854], ["O", 0.4919, 0.351, 0.8801], ["Nb", 0.6095, 0.2921, 0.8484], ["O", 0.6826, 0.0066, 0.4972], ["O", 0.7857, 0.4679, 0.9594], ["O", 0.5095, 0.8616, 0.924], ["O", 0.4835, 0.1543, 0.5174], ["Ta", 0.9406, 0.6663, 0.8653], ["O", 0.8788, 0.3739, 0.4102], ["Ta", 0.4514, 0.5024, 0.6714], ["O", 0.4286, 0.6844, 0.6564], ["O", 0.5356, 0.3135, 0.4564], ["O", 0.6183, 0.9145, 0.86], ["O", 0.5516, 0.6847, 0.8743], ["Ta", 0.42, 0.6369, 0.7711], ["O", 0.1725, 0.238, 0.4375], ["Ta", 0.3739, 0.3813, 0.925], ["O", 0.5563, 0.4389, 0.6326], ["O", 0.3698, 0.1571, 0.7398], ["O", 0.9315, 0.016, 0.8065], ["O", 0.2776, 0.7769, 0.8923], ["O", 0.7553, 0.3554, 0.6623], ["O", 0.1168, 0.6195, 0.9853], ["O", 0.7302, 0.2451, 0.5115], ["O", 0.3493, 0.9939, 0.8762], ["Nb", 0.065, 0.1872, 0.4775], ["O", 0.553, 0.9827, 0.5681], ["Nb", 0.4926, 0.7104, 0.4545], ["O", 0.3071, 0.9269, 0.6803], ["O", 0.7978, 0.2453, 0.5922], ["Nb", 0.1436, 0.0733, 0.562], ["O", 0.3127, 0.4517, 0.6458], ["O", 0.1912, 0.139, 0.5105], ["O", 0.1248, 0.1403, 0.9854], ["Ta", 0.8621, 0.2732, 0.5426], ["O", 0.1229, 0.0382, 0.7356], ["O", 0.1651, 0.6919, 0.6824], ["O", 0.6524, 0.1521, 0.9879], ["O", 0.9205, 0.221, 0.756], ["O", 0.4086, 0.7072, 0.9667], ["Nb", 0.2652, 0.0789, 0.7052], ["Nb", 0.9494, 0.7838, 0.561], ["O", 0.6171, 0.5695, 0.6958], ["O", 0.8886, 0.4411, 0.5451], ["Ta", 0.8908, 0.8839, 0.9248], ["Ta", 0.0674, 0.5525, 0.6936], ["O", 0.4944, 0.3257, 0.9607], ["O", 0.4644, 0.3658, 0.7076], ["O", 0.2663, 0.2639, 0.9039], ["O", 0.5567, 0.7128, 0.7965], ["O", 0.4888, 0.4815, 0.7744], ["O", 0.7775, 0.9594, 0.9572], ["O", 0.2611, 0.9578, 0.9503], ["O", 0.3515, 0.3903, 0.4167], ["O", 0.7445, 0.3196, 0.8933], ["O", 0.645, 0.7524, 0.4315], ["O", 0.2713, 0.4321, 0.9656], ["Ta", 0.1386, 0.2387, 0.8667], ["Ta", 0.758, 0.4837, 0.6957], ["O", 0.9949, 0.2868, 0.8862], ["O", 0.9893, 0.6715, 0.5208], ["O", 0.546, 0.1572, 0.6251], ["O", 0.2813, 0.6113, 0.8002], ["O", 0.6134, 0.1241, 0.8665], ["O", 0.7072, 0.4131, 0.8221], ["Nb", 0.6338, 0.8959, 0.5322], ["O", 0.7926, 0.5584, 0.4786], ["O", 0.5267, 0.7816, 0.5038], ["O", 0.9411, 0.2806, 0.9618], ["O", 0.8057, 0.6465, 0.8297]]}, "structure_after_r2scan": {"lattice_angstrom": [[10.99, 0.0, 0.0], [0.0, 10.99, 0.0], [0.0, 0.0, 34.172]], "sites_fractional": [["Si", 0.9599, 0.9752, 0.4047], ["Si", 0.2581, 0.2763, 0.3999], ["Si", 0.9736, 0.4781, 0.4021], ["Si", 0.295, 0.765, 0.4006], ["Si", 0.4843, 0.9891, 0.3976], ["Si", 0.7817, 0.2588, 0.3978], ["Si", 0.4969, 0.403, 0.4259], ["Si", 0.7514, 0.7799, 0.3984], ["Ge", 0.1224, 0.3863, 0.3606], ["Si", 0.3656, 0.1281, 0.3626], ["Ge", 0.1211, 0.8679, 0.3707], ["Si", 0.4003, 0.6282, 0.3629], ["Ge", 0.6181, 0.3665, 0.3678], ["Si", 0.8873, 0.1227, 0.3595], ["Ge", 0.6251, 0.8883, 0.3564], ["Si", 0.8681, 0.6283, 0.3656], ["Si", 0.0062, 0.252, 0.3204], ["Ge", 0.2425, 0.9959, 0.3234], ["Si", 0.9989, 0.7464, 0.3242], ["Ge", 0.2607, 0.5106, 0.3222], ["Si", 0.4975, 0.2472, 0.3228], ["Ge", 0.7575, 0.0092, 0.3183], ["Si", 0.5015, 0.7531, 0.3193], ["Ge", 0.744, 0.5005, 0.3242], ["Si", 0.1236, 0.1264, 0.2814], ["Si", 0.3764, 0.3736, 0.2814], ["Si", 0.1236, 0.6264, 0.2814], ["Si", 0.3764, 0.8736, 0.2814], ["Si", 0.6236, 0.1264, 0.2814], ["Si", 0.8764, 0.3736, 0.2814], ["Si", 0.6236, 0.6264, 0.2814], ["Si", 0.8764, 0.8736, 0.2814], ["Si", 0.9986, 0.0014, 0.2421], ["Si", 0.2514, 0.2486, 0.2421], ["Si", 0.9986, 0.5014, 0.2421], ["Si", 0.2514, 0.7486, 0.2421], ["Si", 0.4986, 0.0014, 0.2421], ["Si", 0.7514, 0.2486, 0.2421], ["Si", 0.4986, 0.5014, 0.2421], ["Si", 0.7514, 0.7486, 0.2421], ["Ge", 0.1236, 0.3736, 0.2019], ["Si", 0.3764, 0.1264, 0.2019], ["Ge", 0.1236, 0.8736, 0.2019], ["Si", 0.3764, 0.6264, 0.2019], ["Ge", 0.6236, 0.3736, 0.2019], ["Si", 0.8764, 0.1264, 0.2019], ["Ge", 0.6236, 0.8736, 0.2019], ["Si", 0.8764, 0.6264, 0.2019], ["Si", 0.9986, 0.2486, 0.1608], ["Ge", 0.2514, 0.0014, 0.1608], ["Si", 0.9986, 0.7486, 0.1608], ["Ge", 0.2514, 0.5014, 0.1608], ["Si", 0.4986, 0.2486, 0.1608], ["Ge", 0.7514, 0.0014, 0.1608], ["Si", 0.4986, 0.7486, 0.1608], ["Ge", 0.7514, 0.5014, 0.1608], ["Si", 0.1236, 0.1264, 0.1206], ["Si", 0.3764, 0.3736, 0.1206], ["Si", 0.1236, 0.6264, 0.1206], ["Si", 0.3764, 0.8736, 0.1206], ["Si", 0.6236, 0.1264, 0.1206], ["Si", 0.8764, 0.3736, 0.1206], ["Si", 0.6236, 0.6264, 0.1206], ["Si", 0.8764, 0.8736, 0.1206], ["Si", 0.0018, 0.9959, 0.0812], ["Si", 0.2567, 0.2475, 0.0787], ["Si", 0.9971, 0.4986, 0.0829], ["Si", 0.2489, 0.7518, 0.0813], ["Si", 0.4978, 0.001, 0.0789], ["Si", 0.7513, 0.2505, 0.081], ["Si", 0.5049, 0.4926, 0.0833], ["Si", 0.7489, 0.7518, 0.0803], ["Ge", 0.1123, 0.3661, 0.0424], ["Si", 0.3876, 0.129, 0.034], ["Ge", 0.1156, 0.8649, 0.038], ["Si", 0.3746, 0.6162, 0.0473], ["Ge", 0.6026, 0.3494, 0.0402], ["Si", 0.8819, 0.1241, 0.0426], ["Ge", 0.6133, 0.8668, 0.0373], ["Si", 0.8729, 0.6193, 0.043], ["Si", 0.0165, 0.2238, 0.9998], ["Ge", 0.2289, 0.0158, 0.9998], ["Si", 0.0117, 0.7103, 0.0008], ["Ge", 0.2265, 0.5138, 0.0072], ["Si", 0.5197, 0.1889, 0.9807], ["Ge", 0.7394, 0.0163, 0.0031], ["Si", 0.5095, 0.7017, 0.0039], ["Ge", 0.7248, 0.5035, 0.0066], ["Ta", 0.9397, 0.5043, 0.4944], ["O", 0.9548, 0.6903, 0.6038], ["O", 0.7572, 0.8786, 0.8054], ["O", 0.7788, 0.1923, 0.8149], ["O", 0.3122, 0.0234, 0.5709], ["O", 0.0739, 0.6231, 0.8253], ["O", 0.7731, 0.4052, 0.7428], ["O", 0.1943, 0.3985, 0.8426], ["O", 0.6201, 0.6169, 0.9882], ["O", 0.1324, 0.1907, 0.8099], ["O", 0.9462, 0.5277, 0.8961], ["O", 0.8528, 0.877, 0.4167], ["Nb", 0.6801, 0.7489, 0.8367], ["O", 0.9852, 0.4124, 0.8015], ["O", 0.9991, 0.0415, 0.4467], ["Ta", 0.515, 0.007, 0.8969], ["O", 0.9118, 0.5708, 0.687], ["Nb", 0.8757, 0.3807, 0.9215], ["O", 0.3468, 0.2461, 0.5897], ["Ta", 0.19, 0.9255, 0.9034], ["O", 0.5079, 0.531, 0.4511], ["O", 0.3742, 0.5784, 0.714], ["O", 0.2788, 0.3705, 0.7706], ["O", 0.526, 0.2598, 0.8003], ["O", 0.2419, 0.1789, 0.6682], ["Nb", 0.2092, 0.3186, 0.6174], ["O", 0.7424, 0.181, 0.4363], ["Nb", 0.7702, 0.0211, 0.8368], ["O", 0.985, 0.1228, 0.5316], ["O", 0.1472, 0.0649, 0.8743], ["O", 0.0282, 0.517, 0.4448], ["O", 0.9832, 0.3106, 0.4881], ["Ta", 0.1553, 0.4923, 0.7995], ["Nb", 0.4611, 0.1303, 0.5707], ["O", 0.1025, 0.4035, 0.6632], ["O", 0.5311, 0.0504, 0.438], ["Ta", 0.0382, 0.1058, 0.7748], ["O", 0.7823, 0.8092, 0.5499], ["O", 0.406, 0.7844, 0.7375], ["O", 0.1055, 0.516, 0.7424], ["Ta", 0.34, 0.7449, 0.6873], ["O", 0.0491, 0.8006, 0.885], ["O", 0.4093, 0.8651, 0.4133], ["O", 0.8618, 0.0046, 0.8796], ["Ta", 0.8409, 0.3397, 0.789], ["O", 0.0448, 0.9628, 0.9348], ["O", 0.9369, 0.757, 0.9624], ["Ta", 0.4309, 0.3194, 0.7571], ["O", 0.0642, 0.8989, 0.5638], ["O", 0.4011, 0.5427, 0.9065], ["O", 0.1174, 0.1587, 0.5997], ["Ta", 0.4353, 0.7133, 0.9112], ["O", 0.8195, 0.7661, 0.8877], ["Nb", 0.6506, 0.2739, 0.6138], ["O", 0.5773, 0.282, 0.5667], ["O", 0.4876, 0.1074, 0.9407], ["Ta", 0.6141, 0.1546, 0.4741], ["O", 0.3123, 0.7006, 0.4449], ["O", 0.1423, 0.3994, 0.5804], ["O", 0.5002, 0.3458, 0.8784], ["Nb", 0.6223, 0.2925, 0.8477], ["O", 0.6828, 0.9886, 0.4953], ["O", 0.7892, 0.466, 0.9588], ["O", 0.5253, 0.8624, 0.9243], ["O", 0.4888, 0.1361, 0.517], ["Ta", 0.9537, 0.6638, 0.8641], ["O", 0.878, 0.3658, 0.4107], ["Ta", 0.4623, 0.4914, 0.6663], ["O", 0.4388, 0.6731, 0.6506], ["O", 0.5392, 0.3004, 0.4576], ["O", 0.6328, 0.9128, 0.8598], ["O", 0.5677, 0.6868, 0.8742], ["Ta", 0.4362, 0.6334, 0.7676], ["O", 0.1777, 0.2234, 0.4373], ["Ta", 0.3827, 0.3834, 0.9249], ["O", 0.5649, 0.4228, 0.6285], ["O", 0.3883, 0.15, 0.7369], ["O", 0.9402, 0.0117, 0.8041], ["O", 0.2902, 0.7762, 0.8929], ["O", 0.7645, 0.3462, 0.659], ["O", 0.1197, 0.62, 0.9857], ["O", 0.7374, 0.223, 0.5112], ["O", 0.3648, 0.9928, 0.8766], ["Nb", 0.0721, 0.1666, 0.4762], ["O", 0.5557, 0.9609, 0.5664], ["Nb", 0.4887, 0.6978, 0.45], ["O", 0.3213, 0.9186, 0.6782], ["O", 0.807, 0.2243, 0.5909], ["Nb", 0.1474, 0.051, 0.5605], ["O", 0.3225, 0.4401, 0.6414], ["O", 0.1973, 0.108, 0.5084], ["O", 0.1286, 0.1386, 0.9859], ["Ta", 0.8709, 0.2543, 0.5408], ["O", 0.1401, 0.036, 0.7348], ["O", 0.1776, 0.6841, 0.679], ["O", 0.6608, 0.1514, 0.9876], ["O", 0.9323, 0.2188, 0.7548], ["O", 0.4172, 0.7108, 0.9664], ["Nb", 0.2808, 0.0702, 0.7036], ["Nb", 0.9499, 0.7645, 0.5598], ["O", 0.6301, 0.5608, 0.6896], ["O", 0.8907, 0.4225, 0.5442], ["Ta", 0.8999, 0.8807, 0.9246], ["Ta", 0.0812, 0.5432, 0.6902], ["O", 0.5, 0.3245, 0.9601], ["O", 0.4746, 0.3591, 0.7037], ["O", 0.2722, 0.2688, 0.9032], ["O", 0.5673, 0.7073, 0.7961], ["O", 0.5051, 0.478, 0.7692], ["O", 0.786, 0.9612, 0.9554], ["O", 0.2673, 0.9588, 0.9508], ["O", 0.3536, 0.3766, 0.4175], ["O", 0.7524, 0.3188, 0.8926], ["O", 0.6488, 0.738, 0.4311], ["O", 0.2776, 0.4375, 0.964], ["Ta", 0.1466, 0.2385, 0.866], ["Ta", 0.7688, 0.473, 0.6927], ["O", 0.0027, 0.2863, 0.8852], ["O", 0.9932, 0.6517, 0.5206], ["O", 0.5581, 0.1366, 0.6229], ["O", 0.2963, 0.6067, 0.7962], ["O", 0.6255, 0.1228, 0.8648], ["O", 0.7206, 0.4142, 0.8216], ["Nb", 0.6344, 0.8743, 0.5291], ["O", 0.7959, 0.5394, 0.4779], ["O", 0.5241, 0.7701, 0.5001], ["O", 0.9497, 0.2814, 0.9614], ["O", 0.8216, 0.6467, 0.8276]]}, "definitions": "The barrier for holes is the channel's valence edge less the insulator's, and that for electrons is the insulator's conduction edge less the channel's. By our own rule, the glass's valence edge passes over one filled level for every 20 anions, which in oxides usually puts it 0.2 to 0.7 eV under the highest, and with nitrogen can put it further. Its conduction edge passes over up to as many empty levels that are spread over fewer than ten atoms.", "run_times": ["r²SCAN and HSE06 on the channel's crystal in our DFT code (8 atoms): 120 s on 16 vCPUs (Intel Xeon).", "melt, quench and vibrations of the glass with PET-MAD, 6 runs (98 atoms): 1,461 to 2,230 s each on 4 vCPUs (AMD EPYC).", "r²SCAN relaxation of the glass in our DFT code, 6 runs (98 atoms): 199 to 407 s each on 16 vCPUs (AMD EPYC).", "levels of the glass in our DFT code, once with HSE06 and twice with dielectric-dependent PBE0, 6 runs (98 atoms): 219 to 662 s each on 16 vCPUs (AMD EPYC, Intel Xeon).", "melt and quench of the insulator on the channel with PET-MAD, 10 runs (216 atoms): 791 to 1,218 s each on 16 vCPUs (AMD EPYC, Intel Xeon).", "r²SCAN relaxation of the stack in our DFT code, 10 runs (216 atoms): 225 to 637 s each on 16 vCPUs (AMD EPYC, Intel Xeon)."]}